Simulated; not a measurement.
{"formula": "Ti2SnC", "space_group": "P6_3/mmc", "property": "the elastic constants, and the bulk, shear and Young's moduli", "method": {"name": "small strains, starting from the crystal as relaxed in RPBE", "program": "our DFT code", "run_in": "RPBE", "as_run": ["Our DFT code strained the relaxed crystal, in RPBE."], "in_general": "The cell is strained slightly along each independent direction, its atoms are relaxed, and the elastic constants are read from the stresses, in the ground state's own method and magnetic order. The moduli are Hill's means for a dense polycrystal at 0 K. They say how a perfect crystal gives at first, and nothing of when it yields or breaks. Our DFT code, VASP or ABINIT gives the forces and stresses, and our own scripts fit the constants to them. Outside our DFT code they also relax the atoms, and they correct VASP's stress for its cutoff."}, "notes": ["Our DFT code strained the relaxed crystal, in RPBE."], "values": {"bulk_modulus_in_GPa": 127, "shear_modulus_in_GPa": 87, "Young's_modulus_in_GPa": 213}, "structure": {"cell": {"a": 3.197, "c": 13.92}, "sites": [["Ti", "4f", "1/3", "2/3", 0.5801], ["Sn", "2c", "1/3", "2/3", 0.25], ["C", "2a", 0, 0, 0]], "relaxed_in": "RPBE", "starting_structure": "a calculated one from the Materials Project"}, "notes_on_the_results": {"notes": ["Elastic constants in GPa (atoms relaxed under strains of about 2%, x along a and y in the plane of a and b): C₁₁ = 247, C₁₂ = 77.1, C₁₃ = 62.9, C₃₃ = 241, C₄₄ = 86.9.", "A polycrystal, by Hill's mean: bulk modulus 127 GPa, shear modulus 87.3 GPa, Young's modulus 213 GPa, Poisson's ratio 0.22."]}, "run_times": {"this_calculation": ["Our DFT code, RPBE relaxation in a fixed cell for the elastic constants, 4 runs (8 atoms, 2,205 k-points): from 13 s (3 steps) to 78 s (5 steps) on 16 vCPUs, summing to 2.5 min."]}}